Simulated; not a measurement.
{"formula": "La2CoZnIn", "space_group": "P4/mmm", "property": "orbital make-up of the electronic states", "method": {"name": "r²SCAN, with Löwdin's projections of the states", "program": "our DFT code", "known_error": "In our tests on 61 crystals, our DFT code and VASP agreed within 0.05 eV on a centre and 1 point on a share nine times in ten, but another choice of orbitals often changes a share by 10 to 60% of itself, and typically moves a centre by 0.1 eV, or by 0.3 for an early metal's d and 0.7 for a metal's p."}, "notes": ["Our DFT code projects the states on free atoms' orbitals, made orthogonal by Löwdin's method, and our own script averages over energy, so counts and shares are approximate.", "A shell's centre is the mean energy of the middle 80% of its filled states, over all its element's atoms, and its marks are the means around their 10% and 90% points. Its count includes its share of the bonds, so a formally empty shell has one too.", "In our tests against measurement (in arXiv:1505.05245 and arXiv:2007.11150), r²SCAN put the d states of Zn and Cd 1.6 to 3.2 eV too high.", "Energies are from the Fermi level, and states are counted down to −12 eV, or −17 for La 5d, Zn 3d, In 5s and In 5p. A shell may have gaps between its marks, so its centre is a mean and needn't be a level. Weight in a distant band can pull a mark far out, and the centre too.", "Densities of states are of both spins, and are converged to about 5%, except beside narrow peaks and in dips. Those at the Fermi level are averaged over about 0.1 eV, so beside a steep edge they take in its tail.", "The rest of the states lies in shells that aren't named, such as most elements' outer s, or in no orbital, as between the atoms. Most metals' empty p shells aren't projected on, so their neighbours' counts and shares take in part of that weight.", "The d shell of La is wide enough to take in part of the neighbours' states, so its weight in the filled states and at the Fermi level can be too high.", "The f shell of La is empty in the free atom, so its count is mixed in from other states, and its weight in the filled states and at the Fermi level depends much on the projection.", "These states are calculated without spin–orbit coupling, which would split In 5p.", "The remaining notes are on the crystal's structure and ground state.", "r²SCAN puts the magnetic metals Cr, Fe and Co too low in energy beside many of their compounds, so one that has been made can seem unstable, most of all where that element is among its competing phases."], "values": {"filled_shells": {"La 5d": {"electrons_per_atom": 2.4, "centre_eV": -1.96, "lower_mark_eV": -4.7, "upper_mark_eV": -0.3}, "La 4f": {"electrons_per_atom": 0.2, "centre_eV": -1.19, "lower_mark_eV": -2.5, "upper_mark_eV": -0.2}, "Co 3d": {"electrons_per_atom": 8.0, "centre_eV": -1.72, "lower_mark_eV": -2.4, "upper_mark_eV": -0.8}, "Zn 3d": {"electrons_per_atom": 10.0, "centre_eV": -6.82, "lower_mark_eV": -7.0, "upper_mark_eV": -6.8}, "In 5s": {"electrons_per_atom": 1.3, "centre_eV": -5.1, "lower_mark_eV": -5.9, "upper_mark_eV": -3.5}, "In 5p": {"electrons_per_atom": 2.2, "centre_eV": -1.11, "lower_mark_eV": -4.4, "upper_mark_eV": -0.1}}, "states_at_the_fermi_level_per_eV_per_atom": 0.66, "mean_states_per_eV_per_atom_in_ranges_from_the_fermi_level": {"−1.5 to 0 eV": 0.95, "−0.3 to 0 eV": 0.98, "0 to 0.3 eV": 0.56, "0 to 1.5 eV": 0.67}, "shares_at_the_fermi_level_percent": {"In 5p": 37, "La 5d": 30, "Co 3d": 15, "La 4f": 6, "In 5s": 1, "the rest": 11}, "states_at_the_fermi_level_per_eV_per_atom_of_its_element": {"La 5d": 0.5, "La 4f": 0.092, "Co 3d": 0.5, "Zn 3d": 0.009, "In 5s": 0.024, "In 5p": 1.21}}, "structure": {"cell": {"a": 5.185, "c": 4.761}, "sites": [["La", "2e", 0, 0.5, 0.5], ["Co", "1b", 0, 0, 0.5], ["Zn", "1a", 0, 0, 0], ["In", "1c", 0.5, 0.5, 0]], "relaxed_in": "r²SCAN", "starting_structure": "a calculated one from the Alexandria database"}, "ground_state": {"method": "r²SCAN", "program": "our DFT code", "energy_above_hull_meV_per_atom": 147, "magnetic_order": "none"}, "notes_on_the_results": {"notes": ["Within 1.5 eV of the Fermi level the density of states, per eV and atom and averaged over about 0.1 eV, is highest (1.54) at the lower end of that range. Within 1.5 eV of the Fermi level it is lowest (0.52) at +0.35 eV."]}, "run_times": {"this_property": ["Our DFT code, r²SCAN single point with density of states (5 atoms, 392 k-points, 2,366-point k-mesh for the density of states): 30 s on 4 vCPUs (AMD EPYC)."]}}